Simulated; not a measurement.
{"formula": "KPdCl2F", "space_group": "P4/mmm", "property": "Bader charges", "method": {"name": "r²SCAN, with Bader's analysis of the density", "program": "our DFT code", "known_error": "In our tests on over 100 crystals, our DFT code's and VASP's mean charges of an element differed by 0.01 e in the median, and by about 0.3 e at most, in perchlorates, where our DFT code's match a calculation with all the electrons."}, "notes": ["A Bader charge is not an oxidation state: in a salt it's usually smaller, and in an alloy it also counts how the atoms share the space.", "Our own script averages the atoms' charges, and gives any maximum of the density on a bond between two like atoms of a non-metal or metalloid to those atoms.", "The remaining notes are on the crystal's structure and ground state.", "r²SCAN can choose the wrong magnetic order, or give one to a crystal that really has none."], "caution": "The crystal's structure or ground state is in some doubt; see the notes after the results.", "values": {"mean_charges_e": {"K": 0.88, "Pd": 0.99, "Cl": -0.59, "F": -0.7}, "mean_basin_volumes_Å3": {"K": 20.7, "Pd": 14.8, "Cl": 27.0, "F": 15.3}}, "structure": {"cell": {"a": 4.962, "c": 4.248}, "sites": [["K", "1a", 0, 0, 0], ["Pd", "1d", 0.5, 0.5, 0.5], ["Cl", "2e", 0, 0.5, 0.5], ["F", "1c", 0.5, 0.5, 0]], "relaxed_in": "r²SCAN", "starting_structure": "a calculated one from the Alexandria database"}, "ground_state": {"method": "r²SCAN", "program": "our DFT code", "energy_above_hull_meV_per_atom": 37, "magnetic_order": "antiferromagnetic"}, "notes_on_the_results": {"notes": ["The remaining notes are on the crystal's structure and ground state.", "Without a U, the gap in r²SCAN of a compound with moments on an open d shell can be several times too narrow."]}, "run_times": {"this_property": ["Our DFT code, r²SCAN single point with Bader charges (10 atoms, 192 k-points, spin-polarised): 49 s on 4 vCPUs (Intel Xeon)."]}}